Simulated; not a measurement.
{"formula": "Ge2P2S6", "space_group": "Pc", "property": "spontaneous polarisation and its reversal", "method": {"name": "r²SCAN+rVV10, by the Berry phase along a path from a relaxed non-polar structure, at 0 K", "program": "The DFT code, with our own scripts for that structure, the path, the branch and the barrier", "known_error": "In our tests on 22 ferroelectric phases, the polarisation at 0 K was typically 28% from the one measured at finite temperature and usually too high, by half or more in all five with barriers under 5 meV per atom. At worst it was 6.6 times the measured one in SrBi₂Ta₂O₉ and 3.5 times in Sn₂P₂S₆, or 1.9 and 2.3 times other published values, which we took up only after seeing those misses. No measurement tests the barrier or the field."}, "notes": ["The polarisation is the change from the reference, a non-polar structure halfway to the reversed crystal, on the one branch that the Berry phase follows over 6 points of a path from there to the crystal, which are interpolated and not relaxed. It is the charge that this route carries, and one that moves other atoms, or turns whole molecules, can give another size or the opposite sign.", "The components add as vectors along the cell's oblique axes, and so aren't projections.", "The reference was relaxed with its symmetry held, and is given with its own axes, origin and order of sites.", "The shifts of the crystal's sites run from the reference to the crystal, and are measured from the mean of the S atoms.", "The ideal field comes from the path's steepest slope of the energy against the polarisation, with the whole crystal turning over at once. Real crystals switch at far lower fields, by moving the walls between domains, if they don't break down first.", "Of five far references that were found, DFT was given only the one that a learned potential, PET-OMat, chose after relaxing each itself. No value here is the potential's.", "References were sought only in the crystal's primitive cell. An antipolar order that needs a larger cell wasn't tried, and could lie far lower, even below the crystal.", "The remaining notes are on the crystal's structure and ground state.", "The gap in r²SCAN+rVV10 is typically 20 to 30% too narrow, by our tests."], "caution": "Some of these results are doubtful; see the notes after them.", "values": {"spontaneous_polarisation_μC_per_cm2": 45.6, "switching_barrier_upper_bound_meV_per_atom": 51.6, "polar_well_depth_upper_bound_meV_per_atom": 11.4, "ideal_switching_field_upper_bound_MV_per_cm": 32.4, "its_components_along_the_axes_μC_per_cm2": {"a": -47.4, "c": -48.5}, "quanta_between_branches_μC_per_cm2": {"a": 22.5, "c": 40.3}, "shifts_along_the_polarisation_Å": {"Ge1": 1.12, "Ge2": 0.41, "P1": -0.08, "P2": 0.16, "S1": 0.09, "S2": -0.16, "S3": 0.11, "S4": -0.22, "S5": -0.04, "S6": 0.22}, "reference_band_gap_eV": 2.09, "reference_energy_above_the_crystal_meV_per_atom": 11.4, "reference_structure": {"space_group": "P2_1/c", "cell": {"a": 6.327, "b": 7.413, "c": 11.292, "beta": 123.74}, "sites": [["Ge", "4e", 0.2498, 0.1767, 0.2014], ["P", "4e", 0.3711, 0.6058, 0.4247], ["S", "4e", 0.1305, 0.008, 0.7315], ["S", "4e", 0.1877, 0.6933, 0.5166], ["S", "4e", 0.4043, 0.191, 0.5656]]}}, "structure": {"cell": {"a": 6.398, "b": 7.442, "c": 11.456, "beta": 123.29}, "sites": [["Ge", "2a", 0, 0.0947, 0], ["Ge", "2a", 0.4294, 0.3554, 0.4645], ["P", "2a", 0.8321, 0.1365, 0.2346], ["P", "2a", 0.8292, 0.3556, 0.3659], ["S", "2a", 0.0524, 0.4567, 0.8591], ["S", "2a", 0.2018, 0.0715, 0.3388], ["S", "2a", 0.4757, 0.4519, 0.276], ["S", "2a", 0.649, 0.0689, 0.7574], ["S", "2a", 0.6759, 0.2262, 0.0384], ["S", "2a", 0.9667, 0.2328, 0.5529]], "relaxed_in": "r²SCAN+rVV10", "starting_structure": "a guess, made by putting other elements into another crystal's structure, and relaxing or resizing it with learned potentials"}, "ground_state": {"method": "r²SCAN+rVV10", "program": "dft", "energy_above_hull_meV_per_atom": 19, "magnetic_order": "none"}, "notes_on_the_results": {"notes": ["The path has a hump, 45% of the way from the crystal to the reference. It may be far smaller or absent on a better path, and another route could be easier. Without the hump, the barrier would be the reference's own height.", "The path has a gap at every point that was calculated.", "The search went on to far references, which take a large shear, or a shift of over 1.2 Å for some atom or 0.56 Å as a root mean square. Their paths' values are printed only for comparison, since a real crystal may well not switch by so long a route.", "A far one, in space group P2/c, lies 291 meV per atom above the crystal. Its unrelaxed path's barrier is 378 meV per atom, and it carries 45.6 μC/cm²."]}, "run_times": {"this_property": ["r²SCAN+rVV10 relaxation, 4 runs (20 atoms): from 15 s (90 k-points, 2 steps) to 35 s (24 k-points, 20 steps) on 16 vCPUs (AMD EPYC), summing to 84 s.", "r²SCAN+rVV10 single point (20 atoms, 96 k-points): 11 s on 16 vCPUs (AMD EPYC).", "r²SCAN+rVV10 single point with band energies, 6 runs (20 atoms, 24 k-points): from 4 s (bands at 15 k-points) to 16 s (bands at 75 k-points) on 16 vCPUs (AMD EPYC), summing to 66 s.", "r²SCAN+rVV10 single point with Berry-phase polarisation, 16 runs (20 atoms, 120 k-points): 11 to 20 s each on 16 vCPUs (AMD EPYC), summing to 4.5 min.", "The learned potential PET-OMat, screening of polarisation-switching paths (20 atoms, 5 paths): 53 s on 4 vCPUs (AMD EPYC).", "Together these used 2.0 vCPU-hours."]}}